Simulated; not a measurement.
{"formula": "AgMgCrF6", "space_group": "P-31c", "property": "lattice thermal conductivity", "of": {"temperature_K": 300}, "method": {"name": "the phonons' Boltzmann equation with three-phonon, four-phonon and isotope scattering but none by spins, and wave-like tunnelling between branches, on forces from r²SCAN+U", "program": "The DFT code, phono3py 4.13 and FourPhonon 1.3, with our own scripts for the force constants", "known_error": "In our test of r²SCAN near 300 K on 44 crystals that are bonded in three dimensions, it lay typically 13% above single crystals' measured values and 50% above polycrystals', and one in ten was off by a factor of 2. None of those was a metal or a magnet, or held hydrogen."}, "notes": ["The crystal is taken as perfectly ordered, and any mixing of its elements on one kind of site, as in a solid solution, would usually lower the conductivity, and greatly if their masses differ widely.", "The conductivity is a mean over directions, for the perfect lattice as it is at 0 K, whether or not that survives to this temperature.", "The force constants were fitted to the forces in 78 randomly displaced supercells, with Born charges found by perturbation theory with PBEsol+U, on the crystal as relaxed in that, with a U of 2.8 eV on Cr.", "The forces are those of the ferromagnetic state that was calculated, at 0 K. Heat that the spins carry is left out, and so is their scattering of phonons. That scattering would lower the lattice's part, above all where the spins are disordered. In our test at 300 K, MnF₂, MnO and MnTe, and NiO and Fe₂O₃ with a U, came out at 0.7 to 1.4 times their measured conductivities, but Cr₂O₃ at 3.4 times.", "The strongest bonds set the cubic forces' share, which says little of a loosely held atom.", "The carriers' medians are weighted by the heat that each mode carries, and that of the free path needn't be the product of the other two. These medians follow whichever modes still carry the heat, so more scattering can raise them.", "The carriers' speed along a direction is only its part that way, and the figures that name no direction are of the mean.", "Branches are counted from the lowest at each wavevector.", "The phonons' mesh has 405 wavevectors, and a listed mode's share of the heat is that of all its equivalent wavevectors together. The modes nearest Γ also stand for the longer waves that the mesh misses, so their shares, and those of the lowest frequencies, depend on the mesh. The four-phonon rates are sampled at random, so the lifetime and share of a mode that is scattered mostly that way can be far off.", "Tunnelling between branches is in the conductivity, and is left out of the shares of the heat and of the medians.", "The heat capacity and the diffusivity too are the vibrations' alone.", "Wavevectors q are in the reciprocal axes of the conventional cell.", "The remaining notes are on the crystal's structure and ground state.", "In our tests on five chlorides and bromides, the gap in r²SCAN with a U was up to 1.5 eV too narrow. We have tested no fluoride, whose gap may be several eV too narrow.", "r²SCAN+U can choose the wrong magnetic order, or give one to a crystal that really has none."], "caution": "Some of these results are doubtful; see the notes after them.", "values": {"conductivity_W_per_m_K": 2.2, "conductivity_by_axis_W_per_m_K": {"a": 2.6, "b": 2.6, "c": 1.2}, "isotopically_pure_conductivity_W_per_m_K": 2.2, "conductivity_in_100_nm_grains_W_per_m_K": 1.9, "conductivity_by_axis_within_one_100_nm_grain_W_per_m_K": {"a": 2.4, "b": 2.4, "c": 1.1}, "frequency_below_which_heat_is_carried_in_100_nm_grains_cm-1": {"50%": 60, "90%": 281}, "percent_of_heat_by_the_lowest_three_branches_in_100_nm_grains": 46, "lattice_thermal_diffusivity_mm2_per_s": 0.85, "isochoric_heat_capacity_MJ_per_m3_K": 2.54, "heat_carriers": {"median_free_path_nm": 8.2, "median_speed_km_per_s": 1.9, "median_lifetime_ps": 4.2, "percent_of_heat_capacity_that_carries_half_the_heat": 2.5}, "heat_carriers_along_the_best_direction": {"median_speed_km_per_s": 1.5, "median_lifetime_ps": 4.1, "percent_of_heat_capacity_that_carries_half_the_heat": 1.7}, "heat_carriers_along_the_worst_direction": {"median_speed_km_per_s": 1.4, "median_lifetime_ps": 4.7, "percent_of_heat_capacity_that_carries_half_the_heat": 0.76}, "frequency_below_which_heat_is_carried_cm-1": {"50%": 57, "90%": 257}, "percent_of_heat_by_frequency_cm-1": {"0 to 50": 45, "50 to 100": 29, "100 to 150": 6, "150 to 200": 5, "200 to 250": 5, "250 to 300": 4, "300 to 350": 1, "350 to 400": 0, "400 to 450": 0, "450 to 500": 1, "over 500": 5}, "percent_of_heat_by_branch": {"1": 14, "2": 19, "3": 19, "4": 8, "5": 7, "6": 4, "7 to 54": 29}, "modes_that_carry_the_most_heat": [{"branch": 3, "at": "q = (1/9, 0, 0)", "equivalent_wavevectors": 6, "frequency_cm-1": 42, "speed_km_per_s": 4.8, "lifetime_ps": 11, "percent_of_heat": 6.3}, {"branch": 3, "at": "q = (1/9, 0, 1/5)", "equivalent_wavevectors": 12, "frequency_cm-1": 47, "speed_km_per_s": 4.4, "lifetime_ps": 5.7, "percent_of_heat": 4.6}, {"branch": 2, "at": "q = (1/9, 0, 1/5)", "equivalent_wavevectors": 12, "frequency_cm-1": 24, "speed_km_per_s": 2.4, "lifetime_ps": 16, "percent_of_heat": 3.9}, {"branch": 2, "at": "q = (1/9, 0, 0)", "equivalent_wavevectors": 6, "frequency_cm-1": 22, "speed_km_per_s": 2.6, "lifetime_ps": 16, "percent_of_heat": 2.8}, {"branch": 1, "at": "q = (1/9, 0, 1/5)", "equivalent_wavevectors": 12, "frequency_cm-1": 21, "speed_km_per_s": 1.9, "lifetime_ps": 17, "percent_of_heat": 2.8}, {"branch": 3, "at": "q = (0, 0, 1/5)", "equivalent_wavevectors": 2, "frequency_cm-1": 23, "speed_km_per_s": 3.5, "lifetime_ps": 26, "percent_of_heat": 2.2}, {"branch": 5, "at": "q = (1/9, 0, 2/5)", "equivalent_wavevectors": 12, "frequency_cm-1": 58, "speed_km_per_s": 3.6, "lifetime_ps": 4.2, "percent_of_heat": 1.8}, {"branch": 1, "at": "q = (1/9, 0, 2/5)", "equivalent_wavevectors": 12, "frequency_cm-1": 30, "speed_km_per_s": 1.8, "lifetime_ps": 15, "percent_of_heat": 1.6}], "heat_capacity_weighted_anharmonic_linewidth_percent_of_frequency": 2.8, "cubic_forces_at_classical_thermal_displacements_percent_of_harmonic": 19, "four_phonon_percent_of_heat_carrying_phonons_scattering": 15, "tunnelling_percent_of_conductivity": 14}, "structure": {"cell": {"a": 5.214, "c": 10.305}, "sites": [["Ag", "2b", 0, 0, 0], ["Mg", "2c", "1/3", "2/3", 0.25], ["Cr", "2d", "2/3", "1/3", 0.25], ["F", "12i", 0.0106, 0.3743, 0.6487]], "relaxed_in": "r²SCAN+U (U = 1 eV on Cr)", "starting_structure": "a calculated one from the Alexandria database"}, "ground_state": {"method": "r²SCAN+U", "program": "dft", "energy_above_hull_meV_per_atom": 32, "magnetic_order": "ferromagnetic", "kind_of_order_is_decided_in_this_method": false}, "notes_on_the_results": {"notes": ["The conductivity would be 17% higher without four-phonon scattering, and unchanged in the relaxation-time approximation.", "Our own correction for the longest sound waves, which phono3py's mesh samples poorly, gives 9% of the conductivity.", "The grains' walls are taken to scatter every phonon. The conductivity in grains includes 0.30 W/(m K) of tunnelling, which was calculated again with the walls' scattering added to the modes' widths. The values by axis within one grain include tunnelling.", "Tunnelling isn't calculated again for the mean values without four-phonon scattering and with one isotope of each element, but is held at 0.30 W/(m K).", "By the fitted force constants, the lowest optical mode at Γ is 54 cm⁻¹, moving the atoms mostly perpendicular to c, with 61% of its kinetic energy on F, 27% on Cr and 12% on Mg; and the lowest mode of the waves that double the cell, at A, is 32 cm⁻¹, moving the atoms mostly perpendicular to c, with 41% of its kinetic energy on F, 32% on Ag and 18% on Cr. Under 40 cm⁻¹ the fit can be off by tens of cm⁻¹, and can hide a weak instability. A mode can be low because its atoms are heavy, so these shares needn't show which atom is held most loosely.", "A separate calculation of its harmonic spectrum, by frozen waves, found no imaginary mode at its own wavevectors.", "The remaining notes are on the crystal's structure and ground state.", "The magnetic order is undecided, since the lowest states are too close to rank with confidence.", "The gap depends on the order: in r²SCAN+U and on the same k-points, another state, with opposed spins and no net moment, has a gap that is 0.12 eV wider."]}, "run_times": {"this_property": ["Drawing of randomly displaced supercells: 2 s on 4 vCPUs (AMD EPYC).", "r²SCAN+U single point, 82 runs (spin-polarised): from 13 s (54 atoms, 6 k-points) to 49 s (90 atoms, 2×2×2 k-mesh) on 16 vCPUs (AMD EPYC), summing to 33 min.", "PBEsol+U single point, 2 runs (18 atoms, spin-polarised): 10 s (48 k-points) and 23 s (196 k-points) on 4 vCPUs (AMD EPYC).", "PBEsol+U relaxation (18 atoms, 48 k-points, spin-polarised, 4 steps): 14 s on 4 vCPUs (AMD EPYC).", "PBEsol+U single point with band energies, 3 runs (18 atoms, 196 k-points, spin-polarised): from 11 s (bands at 12 k-points) to 13 s (bands at 37 k-points) on 16 vCPUs (AMD EPYC), summing to 36 s.", "PBEsol+U DFPT permittivity and Born charges with their ground state (18 atoms, 75 k-points, further k-points of its own for the field's response, spin-polarised): 29 s on 16 vCPUs (AMD EPYC).", "phono3py and FourPhonon, phonon Boltzmann transport with three-phonon scattering and randomly sampled four-phonon processes, after a fit of force constants to given forces (18 atoms, 405 three-phonon q-points): 4.5 min on 16 vCPUs (AMD EPYC).", "Together these used 10 vCPU-hours."]}}